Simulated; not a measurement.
{"formula": "In2O3", "space_group": "Pnma", "property": "Seebeck coefficient against doping and temperature", "of": {"carriers": "electrons"}, "method": {"name": "Boltzmann equation at a constant relaxation time, on r²SCAN's bands with spin–orbit coupling", "program": "The DFT code and BoltzTraP2 26.3.1", "known_error": "In our tests on 18 doped crystals with gaps under 1 eV in r²SCAN, it missed 76 measured coefficients by 24 μV/K in the median, and nine in ten by under 100. Our checks add no k-points between the lines that a note describes, so a value can occasionally be off by several times what they show, above all where many bands cross near an edge, as in a supercell."}, "notes": ["Each mass is that of one parabolic band with as many electrons and the same conductivity or Seebeck coefficient. Those are of the electrons alone, and count the undoped crystal's own among them.", "The values without an axis are for grains of all orientations side by side.", "While one sign of carrier conducts, the coefficient depends on how the relaxation time changes with energy, and not on its length. The second set of values has scattering in proportion to the density of states, which in doped crystals missed measurements by more, nearly always falling short, and sometimes had the wrong sign.", "The highest power factor is sought among the dopings of 10¹⁷ to 10²¹ per cm³ that give the coefficient the carriers' own sign, and leave the Fermi level within 0.5 eV of the gap.", "Doping only moves the Fermi level in the static crystal's bands, which is crude at 10²¹ per cm³. Phonon drag and polarons are left out, and whether the crystal can be so doped or so heated isn't calculated.", "The remaining notes are on the crystal's structure and ground state.", "The gap of an oxide of Zn, Cd, In or tetravalent Sn in r²SCAN is often half the real one."], "caution": "Some of these results are doubtful; see the notes after them.", "structure": {"cell": {"a": 5.733, "b": 3.162, "c": 13.083}, "sites": [["In", "4c", 0.2022, 0.25, 0.1863], ["In", "4c", 0.2607, 0.25, 0.9465], ["O", "4c", 0.0181, 0.25, 0.4078], ["O", "4c", 0.1505, 0.25, 0.7766], ["O", "4c", 0.3802, 0.25, 0.5669]], "relaxed_in": "r²SCAN", "starting_structure": "a calculated one from the Open Quantum Materials Database"}, "values": {"net_doping_per_cm3": [1e+18, 1e+19, 1e+20, 1e+21], "seebeck_coefficient_microvolt_per_K": {"300 K": [-250, -92, -24, null], "600 K": [-340, -159, -49, null], "900 K": [-375, -207, -72, null]}, "seebeck_coefficient_with_scattering_by_density_of_states_microvolt_per_K": {"300 K": [-205, -58, -9, null], "600 K": [-288, -112, -20, null], "900 K": [-323, -154, -32, null]}, "seebeck_coefficient_by_axis_microvolt_per_K": {"a": {"300 K": [-250, -91, -24, null], "600 K": [-339, -158, -48, null], "900 K": [-371, -206, -71, null]}, "b": {"300 K": [-251, -93, -25, null], "600 K": [-342, -160, -50, null], "900 K": [-378, -209, -74, null]}, "c": {"300 K": [-250, -92, -24, null], "600 K": [-340, -159, -49, null], "900 K": [-377, -208, -72, null]}}, "conductivity_over_relaxation_time_1e18_per_ohm_m_s": {"300 K": [0.18, 1.7, 13, null], "600 K": [0.17, 1.6, 13, null], "900 K": [0.2, 1.6, 13, null]}, "conductivity_over_relaxation_time_by_axis_1e18_per_ohm_m_s": {"a": {"300 K": [0.2, 1.9, 14, null], "600 K": [0.19, 1.8, 14, null], "900 K": [0.21, 1.7, 13, null]}, "b": {"300 K": [0.18, 1.7, 13, null], "600 K": [0.17, 1.6, 13, null], "900 K": [0.19, 1.6, 13, null]}, "c": {"300 K": [0.17, 1.6, 12, null], "600 K": [0.16, 1.5, 12, null], "900 K": [0.18, 1.5, 12, null]}}, "undoped_seebeck_coefficient_microvolt_per_K": {"600 K": -659, "900 K": -426}, "undoped_seebeck_coefficient_with_scattering_by_density_of_states_microvolt_per_K": {"600 K": -660, "900 K": -396}, "undoped_seebeck_coefficient_by_axis_microvolt_per_K": {"a": {"600 K": -626, "900 K": -410}, "b": {"600 K": -676, "900 K": -434}, "c": {"600 K": -681, "900 K": -436}}, "undoped_conductivity_over_relaxation_time_1e18_per_ohm_m_s": {"600 K": 0.0023, "900 K": 0.084}, "undoped_conductivity_over_relaxation_time_by_axis_1e18_per_ohm_m_s": {"a": {"600 K": 0.0025, "900 K": 0.092}, "b": {"600 K": 0.0022, "900 K": 0.083}, "c": {"600 K": 0.0021, "900 K": 0.078}}, "undoped_carriers_of_each_sign_per_cm3": {"600 K": 1.3e+16, "900 K": 5.1e+17}, "fermi_level_above_the_conduction_band_bottom_eV": {"300 K": [0.0, 0.11, 0.44, null], "600 K": [-0.07, 0.08, 0.43, null], "900 K": [-0.15, 0.04, 0.42, null]}, "conductivity_mass_in_electron_masses": {"300 K": [0.15, 0.16, 0.21, null], "600 K": [0.16, 0.17, 0.22, null], "900 K": [0.17, 0.18, 0.22, null]}, "seebeck_mass_in_electron_masses": {"300 K": [0.15, 0.15, 0.18, null], "600 K": [0.15, 0.15, 0.18, null], "900 K": [0.16, 0.16, 0.18, null]}, "highest_power_factor_over_relaxation_time_1e10_W_per_m_K2_s": {"300 K": 1.5, "600 K": 4.2, "900 K": 7.7}, "doping_at_that_power_factor_per_cm3": {"300 K": 5e+18, "600 K": 1e+19, "900 K": 3e+19}, "seebeck_coefficient_at_that_power_factor_microvolt_per_K": {"300 K": -132, "600 K": -134, "900 K": -133}, "gap_of_these_bands_eV": 0.9}, "ground_state": {"method": "r²SCAN", "program": "dft", "energy_above_hull_meV_per_atom": 223, "magnetic_order": "none"}, "notes_on_the_results": {"notes": ["The undoped crystal's own electrons and holes change the coefficient by 10 μV/K or more up to 10¹⁸ per cm³ at 900 K, and the second set's often at heavier doping and lower temperature too. Those values hang on the gap, and on giving electrons and holes the same relaxation time. r²SCAN usually makes a gap too narrow. HSE06 gives these bands a gap of 1.68 eV.", "The bands have a gap of 0.90 eV, against a gap of 0.90 eV without spin–orbit coupling.", "The sums count the calculated bands' states within 1.2 eV of the band edges, with BoltzTraP2's limit on the Fermi function's argument (fd._FD_XMAX) set to 60. For the second set, our script finds the mean squared velocity at each energy in bins of 0.005 meV, on up to eight randomly shifted k-meshes.", "BoltzTraP2 interpolated the bands from 473 k-points that symmetry leaves distinct, and misses further points near the edges by about 2 meV. The crystal's lattice planes lie up to 13.1 Å apart, so each k-point near a band edge was put on a line of 16 across the zone, at right angles to those planes. As a check, the sums were repeated with lines of half as many, and with a Fourier series that is smoother from one line to the next, each time with other random shifts. That changes the given tables of Seebeck coefficients and conductivities by 4% or less, with a coefficient's size taken as at least 86 μV/K and at most 500.", "The undoped values hang on the gap, and the coefficient above all on the assumption that electrons and holes have the same relaxation time. At 600 K they hold only for a perfect crystal, since a real one's defects can outnumber so few carriers. At 300 K so few carriers cross the gap that they aren't given.", "A null Seebeck coefficient at one doping is where the Fermi level would lie over 0.5 eV beyond the gap, which wasn't calculated.", "The remaining notes are on the crystal's structure and ground state.", "The crystal lies 223 meV per atom above another structure of this formula, a measured one (COD 2310009) in space group Ia-3."]}, "run_times": {"this_property": ["r²SCAN+SOC single point with band energies, 4 runs (20 atoms, 84 k-points): from 21 s (bands at 21 k-points) to 24 s (bands at 24 k-points) on 16 vCPUs (AMD EPYC), summing to 89 s.", "r²SCAN+SOC single point with band energies, 2 runs (20 atoms, 84 k-points): 62 s (bands at 184 k-points) and 2.6 min (bands at 185 k-points) on 16 vCPUs (Intel Xeon).", "BoltzTraP2, band interpolation and Boltzmann transport, 3 runs (20 atoms, 21 bands): from 44 s (288 irreducible k-points) to 63 s (473 irreducible k-points) on 4 vCPUs (AMD EPYC), summing to 2.6 min.", "Together these used 92 vCPU-minutes."]}}